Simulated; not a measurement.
{"formula": "PuMnGe", "space_group": "P6_3/mmc", "property": "magnetic ground state among collinear orders", "method": {"name": "r²SCAN", "program": "dft", "known_error": "On compounds of Ce, Yb and the actinides in our tests, it told rightly whether a magnet has a net moment or is an antiferromagnet in 29 of 41, and gave moments to 30 of 43 that have no magnetic order."}, "notes": ["The moments are spins alone, and a site's is that within a sphere whose radius is about 0.4 of its atom's shortest bond.", "The values with spin–orbit coupling rest on a further run, with no atom moved and the spins started along c. All the others leave it out. A small change in an actinide's spin doesn't show that the coupling matters little.", "The polarisation is averaged over about 0.1 eV.", "Moments that are too large can reverse the polarisation's sign, as they do in iron.", "A partly filled 5f shell has several states in r²SCAN, and a calculation can end in one that is up to 0.1 eV per atom above the lowest, with another gap and another ranking of the magnetic orders. In our tests, r²SCAN's volumes for metals with moments on plutonium ran from 6% too small to 10% too large.", "The moments on plutonium are the spins alone, without the orbital moment, which opposes the spin and is usually as large or larger. The real moments on plutonium, and their order, may be quite different, and in many such metals they vanish. With five 5f electrons plutonium's real moment is about 1 μB at most, and with six it is zero, so a larger spin here doesn't mean a larger real moment.", "In our tests r²SCAN made most magnetic metals' net moments too large, a few by over half. A weak moment can be several times too large, and even a large one may not be real.", "r²SCAN's large moments on Mn made several metals' volumes over 5% too large in our tests."], "caution": "Some of these results are doubtful; see the notes after them.", "structure": {"cell": {"a": 4.534, "c": 6.575}, "sites": [["Pu", "2a", 0, 0, 0], ["Mn", "2c", "1/3", "2/3", 0.25], ["Ge", "2d", "1/3", "2/3", 0.75]], "relaxed_in": "r²SCAN", "starting_structure": "a calculated one from the Alexandria database"}, "values": {"magnetic_order": "ferrimagnetic", "kind_of_order_is_decided_in_this_method": false, "net_moment_μB_per_formula_unit": 1.37, "magnetisation_T": 0.27, "site_moments_μB": {"Pu": 4.96, "Mn": -3.83, "Ge": -0.07}, "spin_polarisation_at_fermi_level_percent": 65, "with_spin_orbit": {"sizes_of_spin_moments_μB": {"Pu": 4.74, "Mn": 3.78}, "net_spin_moment_μB_per_formula_unit": 1.24}, "without_it_on_the_same_k_points": {"sizes_of_spin_moments_μB": {"Pu": 4.96, "Mn": 3.83}, "net_spin_moment_μB_per_formula_unit": 1.36}, "list_of_orders_from_another_structure_or_filling": [{"order": "the ground state's order (spins opposed in all of the Mn–Pu pairs at 3.09 Å and none of the Mn–Mn pairs at 4.20 Å)", "energy_meV_per_magnetic_atom": -423}, {"order": "spins opposed in 2/3 of the Mn–Pu pairs at 3.09 Å and 2/3 of the Mn–Mn pairs at 4.20 Å", "energy_meV_per_magnetic_atom": -311}, {"order": "spins opposed in half of the Mn–Pu pairs at 3.09 Å and 1/3 of the Mn–Mn pairs at 4.20 Å", "energy_meV_per_magnetic_atom": -221}, {"order": "parallel spins", "energy_meV_per_magnetic_atom": 0}]}, "ground_state": {"method": "r²SCAN", "program": "dft", "energy_above_hull_meV_per_atom": 0}, "notes_on_the_results": {"notes": ["By their coarse meshes of k-points, the list's energies can be several meV off.", "The runs in the list of orders had another structure, spin state or filling of the orbitals than the ground state, so their energies don't measure the coupling of its spins.", "Spins are opposed in all of the Mn–Pu pairs at 3.09 Å and in none of the Pu–Pu pairs at 3.29 Å.", "This is the lowest state found from 15 collinear starts. The list's distances and energies, per Pu or Mn atom, are from rougher runs with fewer k-points, on one structure close to the final one. With the two compared states relaxed and with the full k-points, this state lies 386 meV per Pu or Mn atom below parallel spins. The list leaves out further states, from −201 up.", "The majority spin has a gap of 0.18 eV, with the Fermi level within 0.05 eV of its upper edge. DFT can miss strong correlation in the 5f bands of plutonium, so the real states at the Fermi level may be quite different.", "Spin–orbit coupling takes the ground state's density of states at the Fermi level from 1.37 to 0.57 per eV per atom. So large a change may come from a sharp peak, and is then unreliable.", "Its orders lie further apart than couplings of spins could put them, mostly by their fillings of the 5f orbitals, so the order is in doubt."]}}